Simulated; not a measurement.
{"material": "amorphous SiO₂/largely crystalline HfO₂ with an oxide layer of Zr", "family": "dipole layers between amorphous silica and largely crystalline hafnia", "design": {"dopant": "Zr", "codopant": null, "share": 50}, "added_cations_1e14_per_cm2": {"Zr": 7.26}, "method": "Learned potentials made this structure. NEP89 quenched the two films, and PET-MAD relaxed them, and then, with every mass set to 25 u, melted the middle of the stack at 5000 K, held it at 3200 K for 4.5 ps, cooled it to 1400 K in 9 ps and then to 100 K, and relaxed it. r²SCAN at 500 eV (PAW, Γ point, dipole correction) then relaxed it for up to 12 steps, towards 0.12 eV/Å. Atoms tagged 0 stayed where the potentials put them, and those tagged 2 moved as one body. The undoped stacks' and crystalline oxides' values were calculated beforehand in the DFT code, with the same PAW files. A threshold shift is the vacuum step of a blank, which is the same stack with a layer of HfO₂, less this stack's.", "check_against_measurements": "This method missed its check: for six elements, differences between mean shifts were 0.32 V off, where 0.25 was allowed and predicting no change gives 0.44. That supports a large change's direction, and not its size. The other quantities are unchecked. No measured shift was compared for Zr.", "limits": "There is no silicon channel, gate metal or fixed charge, and the layer was put at the interface by hand. The potentials have no explicit long-range electrostatics. PET-MAD's energies favour large dipoles more than r²SCAN's do, so it probably exaggerates differences between layers. The slab's free faces can set its gap. The melt's height is fixed by an assumed volume for each oxide, which the added thickness mostly repeats.", "note": "This is one small glass. Its step scatters from glass to glass by 0.6 to 1.2 V, depending on the layer, so only the mean of many is a prediction. A state's shares are as the DFT code divides it among the atoms, and another division would give other shares.", "zero_of_the_shifts": "The blank only adds HfO₂ to HfO₂, which should shift nothing, yet its vacuum step lies 0.26 ± 0.05 V from that of the stack with no layer, for an unknown cause. So the zero of these shifts is unsure by about that much, and those from the blank were mostly more negative than the measured ones. This layer's mean shift is negative from the blank and positive from the stack with no layer, so the calculation doesn't show which way it moves a threshold.", "threshold_shift_of_all_cells_V": {"mean": -0.075, "standard_error": 0.065, "cells": 125, "mean_from_the_stack_with_no_layer": 0.199}, "r2SCAN": {"vacuum_step_hafnia_less_silica_eV": -1.681, "slab_gap_eV": 4.187, "highest_filled_state_shares": {"O": 0.95, "Si": 0.03, "Hf": 0.0, "Zr": 0.02}, "lowest_empty_state_shares": {"O": 0.35, "Si": 0.0, "Hf": 0.21, "Zr": 0.44}, "threshold_shift_V": 0.093, "largest_force_left_eV_per_angstrom": 0.064, "dopants": {"Zr": {"effective_coordination_number": 4.74, "oxygen_bond_angstrom": 2.05, "share_of_its_oxygens_on_Si": 0.24, "share_of_its_oxygens_on_Hf": 0.62}}, "Si_O_Si_bridges": 44, "oxygens_on_one_Si": 8, "O_O_bonds": 0}, "structure_from_the_learned_potentials": {"cell_angstrom": [10.5, 10.5, 29.0], "elements": "O Si O O Si O O O O O O O Si Si O O Si Si O O Si O O O O O O Si Si O Si Si O Si Si Si O Si O O O Si Si O O O O O Si Si O O Si Si O O O O O O Si O O O O Si O O O O Si O O O O Hf O O Hf O O O O O O O Hf O O O O O O Hf O O O O Hf O O O Hf Hf O O Hf Hf O O O O O O O O Hf O Hf O Hf Hf O Hf O Hf O Hf O Hf Hf O Hf O O Hf O Hf Hf O O Hf O Hf O O Zr Zr O O O O Zr O Zr O Zr Zr O O Zr O O Zr O O O O", "tags": "111010100010011100000100100111111011000101011111000100100001010010110010122222112211112221212122112212111122211111121222122221212111212122211211111111111111111111111111", "positions_angstrom": [[4.518, 4.133, 10.478], [1.842, 7.48, 11.688], [0.413, 3.828, 12.229], [10.174, 3.996, 5.134], [4.134, 0.94, 10.413], [6.128, 1.006, 5.612], [5.67, 1.442, 10.144], [4.032, 7.667, 8.235], [0.287, 7.834, 7.45], [8.171, 8.088, 7.8], [3.456, 1.015, 11.906], [9.475, 1.37, 5.525], [5.433, 10.312, 6.506], [3.403, 3.638, 9.377], [9.928, 8.468, 9.753], [9.64, 10.496, 11.327], [9.619, 8.668, 8.2], [2.504, 10.096, 6.768], [2.319, 4.42, 5.513], [2.261, 8.677, 5.966], [0.765, 8.012, 5.906], [7.085, 7.127, 9.896], [1.303, 0.606, 6.395], [10.314, 9.224, 5.295], [8.646, 8.018, 11.974], [5.412, 8.695, 6.189], [7.575, 3.194, 5.436], [4.548, 4.104, 12.139], [2.849, 1.865, 13.172], [3.351, 1.986, 9.401], [7.19, 8.152, 11.145], [8.178, 0.558, 10.877], [10.085, 4.311, 9.797], [4.936, 7.294, 6.931], [7.222, 2.698, 13.022], [0.771, 4.602, 10.866], [6.409, 2.52, 7.738], [6.594, 1.3, 8.8], [6.242, 6.45, 7.378], [2.039, 4.144, 10.022], [8.523, 5.543, 8.358], [9.878, 8.893, 11.301], [10.264, 0.127, 6.179], [8.094, 1.237, 9.403], [2.09, 7.347, 16.17], [4.794, 5.505, 12.832], [7.242, 9.729, 10.736], [3.631, 1.662, 14.607], [9.132, 2.937, 5.843], [0.816, 5.0, 5.766], [6.099, 10.469, 7.989], [2.488, 7.894, 10.267], [6.217, 2.586, 6.113], [9.75, 4.507, 8.232], [6.924, 7.726, 14.712], [9.269, 3.171, 7.447], [0.504, 5.069, 7.364], [4.152, 6.164, 6.055], [0.719, 6.55, 5.202], [4.223, 9.837, 10.119], [3.755, 4.588, 6.285], [0.983, 6.141, 11.361], [2.544, 9.824, 8.36], [3.454, 4.271, 7.849], [0.717, 8.602, 12.119], [7.463, 6.754, 8.371], [5.744, 3.087, 12.566], [7.84, 1.644, 11.984], [3.888, 0.28, 6.365], [4.923, 3.544, 5.787], [3.363, 8.762, 9.258], [9.679, 10.195, 7.642], [6.248, 1.038, 16.504], [2.806, 2.407, 21.846], [0.08, 2.398, 22.041], [4.21, 7.648, 22.336], [2.838, 0.65, 23.797], [8.09, 0.65, 23.797], [10.372, 1.012, 18.308], [5.053, 9.535, 14.006], [0.074, 5.895, 22.045], [8.084, 4.149, 23.812], [9.274, 0.951, 16.412], [9.276, 4.096, 20.28], [1.509, 0.488, 19.611], [4.026, 7.706, 20.244], [9.457, 4.145, 22.336], [2.834, 4.147, 23.806], [0.399, 0.644, 23.856], [4.374, 5.895, 18.081], [2.798, 5.893, 21.849], [6.25, 2.055, 18.832], [8.047, 5.893, 21.85], [2.979, 6.086, 19.568], [8.057, 2.409, 21.85], [0.081, 9.393, 22.037], [4.099, 0.592, 20.153], [1.794, 5.298, 18.121], [1.548, 2.398, 23.428], [8.087, 7.646, 23.801], [1.198, 2.688, 18.323], [5.646, 7.653, 23.866], [3.034, 5.636, 16.417], [7.762, 2.526, 16.329], [3.434, 9.697, 17.886], [5.781, 9.095, 16.739], [4.21, 4.149, 22.336], [6.799, 2.401, 23.433], [5.327, 9.398, 22.044], [9.04, 2.748, 18.075], [10.276, 9.48, 18.083], [9.409, 5.637, 18.03], [9.486, 3.598, 15.703], [3.715, 4.057, 19.962], [1.805, 7.862, 18.942], [0.396, 7.646, 23.861], [5.249, 3.81, 18.217], [5.65, 0.649, 23.858], [9.462, 7.644, 22.333], [5.643, 4.149, 23.865], [8.439, 8.702, 18.672], [4.216, 0.651, 22.332], [2.835, 7.646, 23.803], [6.794, 5.898, 23.436], [5.331, 2.402, 22.043], [7.938, 2.587, 19.815], [5.323, 5.901, 22.05], [0.074, 4.24, 17.427], [2.804, 9.396, 21.848], [2.725, 2.133, 19.698], [5.377, 0.226, 18.137], [4.07, 3.858, 16.459], [1.547, 9.394, 23.428], [8.593, 9.921, 14.229], [8.056, 9.396, 21.849], [2.839, 9.347, 19.797], [0.393, 4.145, 23.862], [9.467, 0.645, 22.331], [6.797, 9.398, 23.43], [3.153, 3.416, 12.719], [6.706, 4.109, 16.868], [1.543, 5.893, 23.432], [8.186, 3.975, 13.231], [1.566, 8.951, 17.075], [6.973, 9.954, 18.981], [8.407, 8.029, 16.698], [8.996, 7.967, 14.78], [4.781, 7.41, 13.539], [7.022, 7.105, 18.583], [9.903, 6.283, 14.249], [9.245, 0.95, 19.993], [2.896, 7.474, 12.876], [8.217, 5.789, 19.66], [6.703, 4.381, 19.631], [2.725, 2.363, 16.192], [0.292, 9.029, 15.321], [9.988, 4.404, 13.878], [6.271, 7.22, 16.655], [1.392, 0.617, 16.511], [4.661, 6.582, 15.509], [6.529, 10.103, 14.968], [7.235, 1.868, 14.434], [1.301, 1.513, 13.713], [10.409, 0.387, 14.864], [1.557, 4.12, 15.794], [9.151, 7.59, 20.172], [3.839, 1.986, 17.998], [5.952, 7.853, 12.046]]}, "structure_after_r2SCAN": {"cell_angstrom": [10.5, 10.5, 29.0], "elements": "O Si O O Si O O O O O O O Si Si O O Si Si O O Si O O O O O O Si Si O Si Si O Si Si Si O Si O O O Si Si O O O O O Si Si O O Si Si O O O O O O Si O O O O Si O O O O Si O O O O Hf O O Hf O O O O O O O Hf O O O O O O Hf O O O O Hf O O O Hf Hf O O Hf Hf O O O O O O O O Hf O Hf O Hf Hf O Hf O Hf O Hf O Hf Hf O Hf O O Hf O Hf Hf O O Hf O Hf O O Zr Zr O O O O Zr O Zr O Zr Zr O O Zr O O Zr O O O O", "tags": "111010100010011100000100100111111011000101011111000100100001010010110010122222112211112221212122112212111122211111121222122221212111212122211211111111111111111111111111", "positions_angstrom": [[4.516, 4.045, 10.443], [1.836, 7.409, 11.668], [0.416, 3.707, 12.176], [10.174, 3.996, 5.134], [4.158, 0.891, 10.348], [6.128, 1.006, 5.612], [5.693, 1.421, 10.152], [4.032, 7.667, 8.235], [0.287, 7.834, 7.45], [8.171, 8.088, 7.8], [3.443, 0.967, 11.813], [9.475, 1.37, 5.525], [5.433, 10.312, 6.506], [3.41, 3.561, 9.332], [9.931, 8.431, 9.748], [9.661, 10.459, 11.306], [9.619, 8.668, 8.2], [2.504, 10.096, 6.768], [2.319, 4.42, 5.513], [2.261, 8.677, 5.966], [0.765, 8.012, 5.906], [7.076, 7.119, 9.891], [1.303, 0.606, 6.395], [10.314, 9.224, 5.295], [8.639, 7.973, 11.962], [5.412, 8.695, 6.189], [7.575, 3.194, 5.436], [4.549, 4.011, 12.097], [2.828, 1.795, 13.082], [3.408, 1.913, 9.29], [7.182, 8.139, 11.134], [8.209, 0.548, 10.852], [10.076, 4.298, 9.789], [4.936, 7.294, 6.931], [7.244, 2.691, 12.984], [0.79, 4.506, 10.834], [6.409, 2.52, 7.738], [6.594, 1.3, 8.8], [6.242, 6.45, 7.378], [2.024, 3.979, 9.989], [8.523, 5.543, 8.358], [9.87, 8.854, 11.289], [10.264, 0.127, 6.179], [8.106, 1.2, 9.369], [2.276, 7.239, 15.982], [4.792, 5.431, 12.749], [7.257, 9.722, 10.759], [3.636, 1.564, 14.494], [9.132, 2.937, 5.843], [0.816, 5.0, 5.766], [6.099, 10.469, 7.989], [2.463, 7.905, 10.267], [6.217, 2.586, 6.113], [9.75, 4.507, 8.232], [7.048, 7.683, 14.6], [9.269, 3.171, 7.447], [0.504, 5.069, 7.364], [4.152, 6.164, 6.055], [0.719, 6.55, 5.202], [4.276, 9.79, 10.075], [3.755, 4.588, 6.285], [1.051, 6.036, 11.328], [2.544, 9.824, 8.36], [3.454, 4.271, 7.849], [0.677, 8.487, 12.129], [7.463, 6.754, 8.371], [5.727, 2.994, 12.581], [7.882, 1.673, 11.918], [3.888, 0.28, 6.365], [4.923, 3.544, 5.787], [3.354, 8.747, 9.248], [9.679, 10.195, 7.642], [6.265, 0.865, 16.262], [3.058, 2.292, 21.682], [0.332, 2.283, 21.877], [4.462, 7.533, 22.173], [3.09, 0.535, 23.634], [8.342, 0.535, 23.634], [10.608, 0.889, 18.182], [5.002, 9.401, 14.021], [0.326, 5.78, 21.882], [8.336, 4.034, 23.648], [9.322, 0.762, 16.407], [9.534, 3.987, 20.118], [1.74, 0.397, 19.51], [4.24, 7.61, 20.084], [9.709, 4.03, 22.173], [3.086, 4.032, 23.643], [0.651, 0.528, 23.692], [4.598, 5.793, 17.943], [3.05, 5.778, 21.685], [6.683, 1.982, 18.368], [8.299, 5.778, 21.687], [3.215, 5.978, 19.423], [8.309, 2.294, 21.687], [0.333, 9.278, 21.874], [4.356, 0.475, 19.984], [1.994, 5.199, 18.012], [1.8, 2.283, 23.265], [8.339, 7.531, 23.638], [1.471, 2.574, 18.162], [5.898, 7.538, 23.702], [3.196, 5.52, 16.294], [7.843, 2.34, 16.327], [3.587, 9.636, 17.709], [5.927, 8.921, 16.67], [4.462, 4.034, 22.172], [7.051, 2.286, 23.27], [5.579, 9.282, 21.881], [9.33, 2.657, 17.958], [10.495, 9.355, 17.972], [9.598, 5.521, 17.848], [9.656, 3.367, 15.576], [3.965, 3.95, 19.828], [2.033, 7.76, 18.759], [0.648, 7.531, 23.697], [5.484, 3.741, 18.046], [5.902, 0.534, 23.695], [9.714, 7.529, 22.17], [5.895, 4.034, 23.701], [8.634, 8.604, 18.526], [4.468, 0.536, 22.169], [3.087, 7.531, 23.64], [7.046, 5.783, 23.273], [5.583, 2.287, 21.88], [8.203, 2.484, 19.657], [5.575, 5.786, 21.886], [0.265, 4.112, 17.283], [3.056, 9.281, 21.684], [2.968, 2.029, 19.556], [5.565, 0.089, 17.964], [4.261, 3.762, 16.328], [1.799, 9.278, 23.265], [8.701, 9.868, 14.117], [8.308, 9.281, 21.685], [3.032, 9.239, 19.628], [0.645, 4.03, 23.699], [9.719, 0.53, 22.167], [7.049, 9.283, 23.267], [3.142, 3.354, 12.669], [6.92, 4.089, 16.7], [1.795, 5.778, 23.269], [8.135, 4.034, 13.127], [1.746, 8.837, 16.893], [7.183, 9.885, 18.826], [8.57, 7.933, 16.563], [9.14, 7.898, 14.633], [4.774, 7.316, 13.485], [7.237, 6.99, 18.467], [10.009, 6.172, 14.225], [9.477, 0.831, 19.866], [2.886, 7.399, 12.861], [8.444, 5.682, 19.5], [6.938, 4.228, 19.505], [2.896, 2.269, 16.143], [0.403, 8.961, 15.203], [9.956, 4.299, 13.789], [6.467, 7.058, 16.538], [1.498, 0.537, 16.399], [4.835, 6.456, 15.411], [6.588, 9.91, 14.834], [7.404, 1.869, 14.382], [1.294, 1.403, 13.577], [10.459, 0.331, 14.789], [1.746, 4.009, 15.706], [9.386, 7.47, 20.003], [4.118, 1.898, 17.891], [5.933, 7.848, 12.018]]}, "run_times": ["melt and quench of 2 cells with the learned potential PET-MAD, 64 runs (168 atoms): 2,068 to 5,684 s each on 4 vCPUs (AMD EPYC, Intel Xeon).", "r²SCAN relaxation, 127 runs (168 atoms): 86 to 1,013 s each on 16 vCPUs (AMD EPYC, Intel Xeon).", "HSE06 single point, 4 runs (168 atoms): 453 to 601 s each on 16 vCPUs (AMD EPYC)."]}